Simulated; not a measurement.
{"formula": "CoPt3", "space_group": "P-6m2", "property": "Bader charges", "method": {"name": "r²SCAN, with Bader's analysis of the density", "program": "our DFT code", "known_error": "In our tests on over 100 crystals, our DFT code's and VASP's mean charges of an element differed by 0.01 e in the median, and by about 0.3 e at most, in perchlorates, where our DFT code's match a calculation with all the electrons."}, "notes": ["Sites are numbered by element in the order of the structure's list, and are given only where an element's atoms differ by 0.05 e or more.", "A Bader charge is not an oxidation state: in a salt it's usually smaller, and in an alloy it also counts how the atoms share the space.", "Our own script averages the atoms' charges, and gives any maximum of the density on a bond between two like atoms of a non-metal or metalloid to those atoms.", "Electrons between the atoms, as in an electride, count as an atom's unless the density has a maximum there.", "The values leave out spin–orbit coupling.", "The remaining notes are on the crystal's structure and ground state.", "r²SCAN puts the magnetic metals Cr, Fe and Co too low in energy beside many of their compounds, so one that has been made can seem unstable, most of all where that element is among its competing phases.", "r²SCAN can give a metal moments that are too large, or that the real one lacks, and can choose the wrong order."], "values": {"mean_charges_e": {"Co": 0.57, "Pt": -0.19}, "charges_of_unlike_sites_e": {"Pt1": -0.08, "Pt2": -0.25}, "mean_basin_volumes_Å3": {"Co": 10.3, "Pt": 15.9}}, "structure": {"cell": {"a": 2.728, "c": 8.988}, "sites": [["Co", "1a", 0, 0, 0], ["Pt", "1b", 0, 0, 0.5], ["Pt", "2h", "1/3", "2/3", 0.2299]], "relaxed_in": "r²SCAN", "starting_structure": "a calculated one from the Alexandria database"}, "ground_state": {"method": "r²SCAN", "program": "our DFT code", "energy_above_hull_meV_per_atom": 77, "magnetic_order": "ferromagnetic"}, "notes_on_the_results": {"notes": ["The remaining notes are on the crystal's structure and ground state.", "The crystal lies 77 meV per atom above another structure of this formula, a measured one (COD 1524398) in space group Pm-3m."]}, "run_times": {"this_property": ["Our DFT code, r²SCAN single point with Bader charges (4 atoms, 4,608 k-points, spin-polarised): 2.5 min on 4 vCPUs (Intel Xeon)."]}}